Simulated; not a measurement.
{"formula": "Na3NpO4(OH)2·2H2O", "space_group": "P2_1/c", "property": "relaxed structure and formation energy", "method": {"name": "r²SCAN", "program": "dft", "known_error": "On compounds of Pa to Cm in our tests, with or without rVV10, it missed over 50 measured formation enthalpies by 0.07 to 0.08 eV per atom and 147 volumes by 2.2% on average."}, "notes": ["The values with spin–orbit coupling rest on a further run, with no atom moved. All the others leave it out. With Pa to Cm we haven't tested the coupling's effect on the formation energy against measurement, and it can differ much between functionals and between programs.", "The hull is built from a list of measured and predicted phases of these elements, in the same method. Most of those were relaxed by a learned potential and then loosely by DFT, which in a few left the potential's cell as it was.", "In our tests the cohesive energies of Th to Cm missed by up to 1 eV per atom.", "The formation energy leaves out zero-point energy, which matters with so much hydrogen.", "A label such as Na1 counts that element's sites, in the structure's order.", "The formation energy is relative to bcc Na, α-Np, O₂ molecules and H₂ molecules.", "Our list of phases has no other structure of this formula, so none was compared.", "Neptunium has no stable isotope, so this crystal is radioactive.", "Where empty 5f levels set the gap, that in r²SCAN can be far narrower than a hybrid functional's, and we haven't tested it against measurement.", "With spin–orbit coupling a gap in r²SCAN is usually too narrow, so it needn't be nearer the real one than the gap without."], "structure": {"cell": {"a": 7.804, "b": 7.725, "c": 6.798, "beta": 113}, "sites": [["Na", "2a", 0, 0, 0], ["Na", "4e", 0.3599, 0.1779, 0.9035], ["Np", "2c", 0, 0, 0.5], ["O", "4e", 0.1231, 0.2154, 0.5424], ["O", "4e", 0.158, 0.561, 0.2832], ["O", "4e", 0.2258, 0.5914, 0.8725], ["O", "4e", 0.474, 0.0526, 0.2484], ["H", "4e", 0.2098, 0.7152, 0.8406], ["H", "4e", 0.3807, -0.008, 0.2913], ["H", "4e", 0.4121, 0.5669, 0.1202]], "relaxed_in": "r²SCAN", "before_relaxation": {"source": "a measured one from the Crystallography Open Database", "space_group": "P2_1/c", "cell": {"a": 7.817, "b": 7.77, "c": 6.821, "beta": 112.91}, "sites": [["Na", "2a", 0, 0, 0], ["Na", "4e", 0.3581, 0.1788, 0.9054], ["Np", "2c", 0, 0, 0.5], ["O", "4e", 0.1211, 0.2154, 0.5422], ["O", "4e", 0.1582, 0.5606, 0.2821], ["O", "4e", 0.2244, 0.5902, 0.873], ["O", "4e", 0.4713, 0.0568, 0.2478], ["H", "4e", 0.215, 0.693, 0.849], ["H", "4e", 0.392, 0.007, 0.286], ["H", "4e", 0.429, 0.572, 0.146]]}}, "values": {"formation_energy_eV_per_atom": -1.727, "energy_above_hull_meV_per_atom": 5, "cohesive_energy_eV_per_atom": 4.19, "band_gap_eV": 1.72, "gap_is_direct": true, "least_direct_gap_eV": 1.72, "density_g_per_cm3": 3.87, "volume_Å3_per_atom": 10.48, "magnetic_order": "none", "formation_energy_with_spin_orbit_eV_per_atom": -1.744, "band_gap_with_spin_orbit_eV": 1.44, "least_direct_gap_with_spin_orbit_eV": 1.44, "dimensions_of_bonding": 3, "is_polar": false, "nearest_neighbours_Å": {"O–H": 0.98, "Np–O": 1.89, "Na–O": 2.31}, "neighbours": {"Na1": "6 O (2 at 2.31, 2 at 2.37 and 2 at 2.56 Å) [NaO₆ octahedron, uneven bonds, angles 76 to 104°]", "Na2": "6 O at 2.36 to 2.64 Å", "Np": "6 O (2 at 1.89, 2 at 1.90 and 2 at 2.36 Å) [NpO₆ octahedron, uneven bonds, angles 85 to 95°]", "O1": "1 Np at 1.89 Å and 3 Na (1 at 2.37, 1 at 2.45 and 1 at 2.52 Å)", "O2": "1 H at 1.78 Å (bonded to another atom), 1 Np at 1.90 Å and 2 Na at 2.31 and 2.36 Å", "O3": "1 H at 0.98 Å, 1 Np at 2.36 Å and 1 Na at 2.56 Å", "O4": "2 H at 0.99 and 1.00 Å (107° apart) and 3 Na (1 at 2.37 and 2 at 2.64 Å)", "H1 and H3": "1 O at 0.98 to 0.99 Å, facing 1 O at 1.75 to 1.78 Å (O–H···O 174°)", "H2": "1 O at 1.00 Å, facing 1 O at 1.64 Å (O–H···O 175°)"}, "shortest_distances_of_other_pairs_Å": {"Na–Np": 3.36, "Na–Na": 3.41}, "lowest_mixture_of_other_formulas": [{"formula": "NaOH·4H2O", "space_group": "C2", "share_of_atoms": 0.556, "formation_energy_eV_per_atom": -1.146, "structure_is_from": "the Materials Project"}, {"formula": "Na2NpO4", "space_group": "Pbam", "share_of_atoms": 0.346, "formation_energy_eV_per_atom": -2.678, "structure_is_by_analogy": true}, {"formula": "Na5NpO6", "space_group": "C2/m", "share_of_atoms": 0.074, "formation_energy_eV_per_atom": -2.271, "structure_is_from": "the Materials Project"}, {"formula": "O2", "space_group": "C2/m", "share_of_atoms": 0.025, "formation_energy_eV_per_atom": -0.028, "structure_is_from": "the Materials Project"}], "energy_above_that_mixture_meV_per_atom": 5}, "measured": ["Measured at 100 K: a = 7.817 Å, b = 7.770 Å, c = 6.821 Å and β = 112.91° (Grigoriev and Krot, Acta Crystallographica E, 2007; COD 2217287). The relaxed volume is 1.1% smaller. In the measured cell, the relaxed fractional coordinates put every atom but H within 0.04 Å of its measured place, and every H within 0.19 Å. A measured place of H is often rough, above all where it was found with X-rays, which hardly see H and put it too near the atom that it is bonded to.", "Measured: volume 10.60 Å³/atom (100 K, diffraction)."], "notes_on_the_results": {"notes": ["DFT reaches this structure both by itself and after a learned potential has taken the relaxation's first steps. No distortion of lower symmetry was looked for, except any that an order of spins or orbitals brings, so the crystal may be unstable against one.", "Through its 6 O, Na1 shares edges with 2 Na and 2 Np, and corners with 2 Na (Na–O–Na 110°) and 2 Np. Through its 6 O, Na2 shares edges with 4 Na and 1 Np, and corners with 3 Na (Na–O–Na 110 to 169°) and 1 Np. Through its 6 O, Np shares edges with 4 Na, and corners with 4 Na.", "The relaxed crystal is itself among the listed phases, one from the Materials Project, and the Materials Project or the COD lists a sample in its space group.", "No moments survive from a start with parallel spins.", "The band gap is direct, at the zone-boundary point k = (0.5, 0, 0). The conduction bands are as low at the zone-boundary point k = (0, 0.5, 0.5), to within 0.01 eV. Here k is in the reciprocal axes of the conventional cell."]}, "run_times": {"relaxation_and_ground_state": ["The learned potential PET-OMat, first guess at the structure, which DFT may not use (36 atoms): 16 s on 4 vCPUs (AMD EPYC).", "r²SCAN single point, 5 runs (36 atoms): from 15 s (96 k-points) to 85 s (24 k-points, spin-polarised) on 16 vCPUs (AMD EPYC), summing to 3.7 min.", "r²SCAN single point (36 atoms, 20 k-points): 26 s on 4 vCPUs (AMD EPYC).", "r²SCAN relaxation, 3 runs (36 atoms): from 35 s (20 k-points, 7 steps) to 57 s (24 k-points, 10 steps) on 16 vCPUs (AMD EPYC), summing to 2.4 min.", "r²SCAN single point with band energies, 3 runs (36 atoms, 24 k-points): from 10 s (bands at 19 k-points) to 20 s (bands at 85 k-points) on 16 vCPUs (AMD EPYC), summing to 44 s.", "r²SCAN+SOC single point with band energies, 2 runs (36 atoms, 20 k-points): 77 s (bands at 14 k-points) and 12 min (with a search for the band edges over many further k-points) on 16 vCPUs (AMD EPYC).", "Together these used 5.4 vCPU-hours."]}}